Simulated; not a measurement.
{"formula": "SnP4O12", "space_group": "C2/c", "property": "effective masses", "method": {"name": "r²SCAN without spin–orbit coupling or phonons, as the bare bands' conductivity masses, averaged over each edge's carriers at 300 K", "program": "The DFT code and BoltzTraP2 26.3.1", "known_error": "We have no test on bands as narrow as its holes', whose masses depend strongly on the functional, and whose real carriers often hop as small polarons, while in our tests the electrons' masses of 12 semiconductors were 8% off HSE06's."}, "notes": ["A carrier's mass is the harmonic mean over directions.", "The distance to the next band is the least at one k-point, among the states within 0.1 eV of the edge.", "Coordinates of k are in the reciprocal axes of the conventional cell.", "The remaining notes are on the crystal's structure and ground state.", "The gap in r²SCAN is typically 20 to 30% too narrow, by our tests."], "caution": "The crystal's structure or ground state is in some doubt; see the notes after the results.", "structure": {"cell": {"a": 11.853, "b": 8.343, "c": 9.938, "beta": 117.43}, "sites": [["Sn", "4c", 0.25, 0.25, 0], ["P", "8f", -0.0124, 0.2381, 0.0244], ["P", "8f", 0.1817, 0.0018, 0.6967], ["O", "8f", 0.0378, 0.3805, 0.4118], ["O", "8f", 0.0575, 0.0992, 0.153], ["O", "8f", 0.0615, 0.2391, 0.9322], ["O", "8f", 0.1433, 0.1461, 0.5819], ["O", "8f", 0.2272, 0.0618, 0.8549], ["O", "8f", 0.2219, 0.4027, 0.826]], "relaxed_in": "r²SCAN", "starting_structure": "a calculated one from the Materials Project"}, "values": {"electron_mass_mₑ": 0.68, "electron_masses_by_direction_mₑ": {"along c": 0.5, "along b": 0.68, "normal to the bc plane": 1.1}, "electron_density_of_states_mass_mₑ": 0.7, "effective_density_of_conduction_states_at_300_K_per_cm3": 1.5e+19, "conduction_bottom_at": "Γ", "distance_to_the_next_conduction_band_eV": 1.33, "hole_mass_mₑ": 11, "hole_masses_by_direction_mₑ": {"along c": 4.4, "along b": 30, "normal to the bc plane": 47}, "hole_density_of_states_mass_mₑ": 12, "effective_density_of_valence_states_at_300_K_per_cm3": 1e+21, "valence_top_at": "near k = (0, 0.7, 0)", "distance_to_the_next_valence_band_eV": 0.0}, "ground_state": {"method": "r²SCAN", "program": "dft", "energy_above_hull_meV_per_atom": 38, "magnetic_order": "none"}, "notes_on_the_results": {"notes": ["The remaining notes are on the crystal's structure and ground state.", "Another structure of this formula, one from the Materials Project in space group Pbcn, lies 19 meV per atom below the crystal."]}, "run_times": {"this_property": ["r²SCAN single point with band energies, 5 runs (34 atoms, 30 k-points): from 13 s (bands at 44 k-points) to 2.1 min (bands at 294 k-points) on 16 vCPUs, summing to 4.6 min.", "r²SCAN single point with band energies (34 atoms, 30 k-points, bands at 1 k-point): 34 s on 4 vCPUs (Intel Xeon).", "BoltzTraP2, band interpolation and Boltzmann transport (34 atoms, 6 bands, 532 irreducible k-points): 4 s on 4 vCPUs (Intel Xeon).", "Together these used 76 vCPU-minutes."]}}